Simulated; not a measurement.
{"formula": "CsNH2SO3", "space_group": "Pnma", "property": "band gap", "method": {"name": "HSE06, without phonons or spin–orbit coupling, but for the values that name the coupling", "program": "dft"}, "notes": ["HSE06's band edges were sought on its k-mesh, at points where the ground state's bands lie at or near their edges, and where its own levels pointed to a narrower gap. So a place that symmetry doesn't fix is usually taken from those bands, and is only rough.", "Coordinates of k are in the reciprocal axes of the conventional cell.", "The remaining notes are on the crystal's structure and ground state.", "A real form can lie above another if it is made at high pressure or temperature. DFT can also misrank two forms, as r²SCAN puts rutile above anatase, and hcp Co above bcc."], "caution": "The crystal's structure or ground state is in some doubt; see the notes after the results.", "structure": {"cell": {"a": 8.625, "b": 6.577, "c": 8.49}, "sites": [["Cs", "4c", 0.1231, 0.25, 0.0803], ["N", "4c", 0.5029, 0.25, 1.0007], ["H", "8d", 0.0073, 0.1249, 0.4286], ["S", "4c", 0.1441, 0.25, 0.6334], ["O", "4c", 0.2943, 0.25, 0.5538], ["O", "8d", 0.1169, 0.0636, 0.7233]], "relaxed_in": "r²SCAN", "starting_structure": "a calculated one from the Materials Project"}, "values": {"band_gap_eV": 7.05, "gap_type": "indirect, but nearly direct", "valence_top_at": "near k = (0, 0.33, 0)", "conduction_bottom_at": "Γ", "least_direct_gap_eV": 7.07, "least_direct_gap_at": "Γ", "band_gap_with_spin_orbit_eV": 7.05}, "ground_state": {"method": "r²SCAN", "program": "dft", "energy_above_hull_meV_per_atom": 86, "band_gap_eV": 5.97, "magnetic_order": "none"}, "notes_on_the_results": {"notes": ["Spin–orbit coupling doesn't change the gap in r²SCAN on this structure, and so is taken not to change HSE06's.", "The remaining notes are on the crystal's structure and ground state.", "Another structure of this formula, a measured one (COD 8101552) in space group P2_1/c, lies 26 meV per atom below the crystal."], "on_the_method": {"known_error": "In our tests on 19 crystals other than halides to which it gave over 6 eV, HSE06 missed the measured gap, mostly an edge of absorption, by 0.65 eV on average, and was usually too narrow."}}, "run_times": {"this_property": ["HSE06 single point with band energies (32 atoms, 3×3×3 k-mesh, bands at 7 k-points): 26 s on 16 vCPUs (AMD EPYC).", "r²SCAN+SOC single point with band energies (32 atoms, 24 k-points, with a search for the band edges over many further k-points): 22 s on 16 vCPUs (AMD EPYC).", "Together these used 13 vCPU-minutes.", "Of these, the runs added for a study of the band edges with spin–orbit coupling (methods run: r²SCAN+SOC) used 5.9 vCPU-minutes.", "A calculation may also rest on runs that weren't added for it."]}}